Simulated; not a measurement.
{"formula": "GaTe", "space_group": "C2/m", "property": "relaxed structure and ground state", "method": {"name": "r²SCAN", "program": "ABINIT 10.8.3", "in_general": "The crystal is relaxed with density functional theory in ABINIT, a plane-wave PAW code, using r²SCAN, a meta-GGA functional, with spin. DFT starts from a learned potential's guess (PET-MAD or PET-OMat) where that lies near the starting structure, and from the starting structure too where the guess goes far. A few collinear magnetic orders are tried wherever a moment survives, and the relaxation keeps the starting symmetry unless such an order lowers it. All this is at 0 K, for perfectly ordered crystals, without zero-point energy, spin–orbit coupling, a Hubbard U or long-range dispersion forces. ABINIT's PAW files are the JTH set, which was made with PBE.", "caveats": ["Spin–orbit coupling, which is left out, may narrow this gap. In our tests on 257 tellurides, pooled over methods from PBE and r²SCAN to hybrids and G₀W₀, it took 0.2 eV off the gap in the median, and up to 0.6."]}, "values": {"volume_Å3_per_atom": 32.1, "density_g_per_cm3": 5.1, "formation_energy_eV_per_atom": -0.446, "band_gap_eV": 1.48, "least_direct_gap_eV": 1.49, "magnetic_order": "none"}, "structure": {"cell": {"a": 18.209, "b": 4.101, "c": 10.81, "beta": 107.36}, "sites": [["Ga", "4i", 0.0622, 0, 0.083], ["Ga", "4i", 0.2629, 0, 0.6962], ["Ga", "4i", 0.3609, 0, 0.5858], ["Te", "4i", 0.0437, 0, 0.3217], ["Te", "4i", 0.3349, 0, 0.3306], ["Te", "4i", 0.3483, 0, 0.9442]], "relaxed_in": "r²SCAN", "starting_structure": "a measured one from the Crystallography Open Database", "before_relaxation": {"space_group": "C2/m", "cell": {"a": 17.404, "b": 4.077, "c": 10.458, "beta": 104.44}, "sites": [["Ga", "4i", 0.0632, 0, 0.0827], ["Ga", "4i", 0.2589, 0, 0.6994], ["Ga", "4i", 0.3626, 0, 0.5809], ["Te", "4i", 0.0403, 0, 0.3274], ["Te", "4i", 0.3417, 0, 0.3223], ["Te", "4i", 0.3434, 0, 0.9487]]}}, "measured": ["Measured at an unlisted temperature: a = 17.404 Å, b = 4.077 Å, c = 10.458 Å and β = 104.44° (Julien-Pouzol et al., Acta Crystallographica B 35, 2848, 1979; COD 2107252). The relaxed volume is 7.2% larger. In the measured cell, the relaxed fractional coordinates put every atom within 0.17 Å of its measured place."], "notes_on_the_results": {"notes": ["Relaxed GaTe: space group C2/m, 12 atoms in the primitive cell, 32.10 Å³ per atom, 5.10 g/cm³", "Neighbours: Ga1 has 1 Ga at 2.44 Å and 3 Te (2 at 2.69 and 1 at 2.70 Å) [GaTe₃, with angles of 99 and 111°]. Ga2 has 1 Ga at 2.43 Å and 3 Te at 2.67 Å [GaTe₃, with angles of 100 and 106°]. Ga3 has 1 Ga at 2.43 Å and 3 Te (1 at 2.66 and 2 at 2.68 Å) [GaTe₃, with angles of 100 and 106°]. Te1 has 3 Ga (2 at 2.68 and 1 at 2.70 Å). Te2 has 3 Ga (1 at 2.66 and 2 at 2.67 Å). Te3 has 3 Ga (1 at 2.67 and 2 at 2.69 Å).", "The strongest bonds, judged by their lengths, form layers, and the shortest contact between those is Te–Te at 4.26 Å.", "DFT ends in this structure both from the starting structure and from a learned potential's guess.", "Formation energy: −0.446 eV per atom, from α-Ga (space group Cmce) and trigonal Te (space group P3_121).", "Magnetism: no moments survive from a start with parallel spins.", "Band gap (r²SCAN): 1.48 eV, indirect, from the zone-boundary point k = (1, 0, −0.5) to a point near k = (0.94, 0, −0.27). At their nearest, the two edges' k-points lie 0.13 Å⁻¹ apart. The least direct gap is 1.49 eV, at a point near k = (1.03, 0, −0.38). Spin–orbit coupling, which is left out, may narrow this gap. In our tests on 257 tellurides, pooled over methods from PBE and r²SCAN to hybrids and G₀W₀, it took 0.2 eV off the gap in the median, and up to 0.6. Here k is in the reciprocal axes of the conventional cell."]}, "run_times": {"this_calculation": ["ABINIT, r²SCAN single point, 2 runs (12 atoms, 15 k-points, spin-polarised, light settings): 5.4 to 6.3 min each on 16 vCPUs.", "The learned potential PET-OMat, finite-difference Hessian to precondition DFT's relaxation, 3 runs (12 atoms): 11 s each on 4 vCPUs (AMD EPYC), summing to 33 s.", "ABINIT, r²SCAN relaxation, 3 runs (12 atoms): from 26 min (10 k-points, 5 steps) to 29 min (15 k-points, 4 steps) on 16 vCPUs (AMD EPYC), summing to 82 min.", "ABINIT, r²SCAN single point with band energies (12 atoms, 36 k-points, bands at 119 k-points): 21 min on 16 vCPUs (AMD EPYC).", "Together these used 31 vCPU-hours."]}}